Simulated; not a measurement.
{"formula": "Pa(SeO3)2F", "space_group": "C2/c", "property": "effective masses", "method": {"name": "r²SCAN without spin–orbit coupling or phonons, as the bare bands' conductivity masses, averaged over each edge's carriers at 300 K", "program": "The DFT code and BoltzTraP2 26.3.1"}, "notes": ["A carrier's mass is the harmonic mean over directions.", "The distance to the next band is the least at one k-point, among the states within 0.1 eV of the edge.", "A density-of-states mass gives the effective density of states at 300 K, and can lie under the conductivity mass where a band isn't parabolic.", "In reality an actinide's 5f bands are much changed by spin–orbit coupling and by correlation, which are left out, so the figures for any edge that is made of them are only a rough guide.", "Coordinates of k are in the reciprocal axes of the conventional cell.", "The remaining notes are on the crystal's structure and ground state.", "Few compounds of Pa have been made, so a missing competing phase is likelier than usual.", "Where empty 5f levels set the gap, that in r²SCAN can be far narrower than a hybrid functional's, and we haven't tested it against measurement.", "With spin–orbit coupling a gap in r²SCAN is usually too narrow, so it needn't be nearer the real one than the gap without."], "caution": "Some of these results are doubtful; see the notes after them.", "structure": {"cell": {"a": 11.95, "b": 7.071, "c": 8.765, "beta": 117.87}, "sites": [["Pa", "4e", 0, 0.2356, 0.25], ["Se", "8f", 0.1823, 0.3043, 0.7398], ["O", "8f", 0.0923, 0.2429, 0.5251], ["O", "8f", 0.1142, 0.4851, 0.2406], ["O", "8f", 0.1861, 0.1171, 0.2649], ["F", "4e", 0, 0.9342, 0.25]], "relaxed_in": "r²SCAN", "starting_structure": "a calculated one from the Alexandria database"}, "values": {"electron_mass_mₑ": 22, "electron_masses_by_direction_mₑ": {"along a": 13, "along b": 28, "normal to the ab plane": 43}, "electron_density_of_states_mass_mₑ": 20, "effective_density_of_conduction_states_at_300_K_per_cm3": 2.2e+21, "conduction_bottom_at": "zone-boundary point k = (0, 0, 0.5)", "distance_to_the_next_conduction_band_eV": 0.0, "hole_mass_mₑ": 2.8, "hole_masses_by_direction_mₑ": {"at 14° from [101]": 2.1, "along b": 2.6, "at 6° from [10−1]": 4.8}, "hole_density_of_states_mass_mₑ": 4.3, "effective_density_of_valence_states_at_300_K_per_cm3": 2.3e+20, "valence_top_at": "zone-boundary point k = (0.5, 0.5, −0.5)", "distance_to_the_next_valence_band_eV": 0.03}, "ground_state": {"method": "r²SCAN", "program": "dft", "energy_above_hull_meV_per_atom": 0, "magnetic_order": "none"}, "notes_on_the_results": {"notes": ["Two bands meet at the conduction bottom, to within 5 meV.", "HSE06 puts the conduction bottom at Γ, so the electrons' masses may differ from these."], "on_the_method": {"known_error": "We have no test on bands as narrow as its electrons', whose masses depend strongly on the functional, and whose real carriers often hop as small polarons."}}, "run_times": {"this_property": ["r²SCAN single point with band energies, 5 runs (20 atoms, 30 k-points): from 8 s (bands at 48 k-points) to 66 s (bands at 320 k-points) on 16 vCPUs (Intel Xeon), summing to 4.0 min.", "r²SCAN single point with band energies, 2 runs (20 atoms, 30 k-points): 15 s (bands at 1 k-point) and 17 s (bands at 8 k-points) on 4 vCPUs (Intel Xeon).", "BoltzTraP2, band interpolation and Boltzmann transport (20 atoms, 13 bands, 569 irreducible k-points): 27 s on 4 vCPUs (AMD EPYC).", "Together these used 67 vCPU-minutes."]}}